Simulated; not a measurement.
{"formula": "SrNi3Sn2", "space_group": "C2/m", "property": "orbital make-up of the electronic states", "method": {"name": "r²SCAN, with Löwdin's projections of the states", "program": "our DFT code", "known_error": "In our tests on 61 crystals, our DFT code and VASP agreed within 0.05 eV on a centre and 1 point on a share nine times in ten, but another choice of orbitals often changes a share by 10 to 60% of itself, and typically moves a centre by 0.1 eV, or by 0.3 for an early metal's d and 0.7 for a metal's p."}, "notes": ["Our DFT code projects the states on free atoms' orbitals, made orthogonal by Löwdin's method, and our own script averages over energy, so counts and shares are approximate.", "A shell's centre is the mean energy of the middle 80% of its filled states, over all its element's atoms, and its marks are the means around their 10% and 90% points. Its count includes its share of the bonds, so a formally empty shell has one too.", "Energies are from the Fermi level, and states are counted down to −12 eV, or −17 for Sn 5s and Sn 5p. A shell may have gaps between its marks, so its centre is a mean and needn't be a level. Weight in a distant band can pull a mark far out, and the centre too.", "Densities of states are of both spins, and are converged to about 5%, except beside narrow peaks and in dips. Those at the Fermi level are averaged over about 0.1 eV, so beside a steep edge they take in its tail.", "The rest of the states lies in shells that aren't named, such as most elements' outer s, or in no orbital, as between the atoms. Most metals' empty p shells aren't projected on, so their neighbours' counts and shares take in part of that weight.", "The empty d shell of Sr is projected on for the shares, and not for the counts.", "The d shell of Sr is wide enough to take in part of the neighbours' states, so its weight at the Fermi level can be too high.", "These states are calculated without spin–orbit coupling, which would split Sn 5p."], "caution": "The crystal's structure or ground state is in some doubt; see the notes after the results.", "values": {"filled_shells": {"Ni 3d": {"electrons_per_atom": 9.0, "centre_eV": -1.66, "lower_mark_eV": -3.1, "upper_mark_eV": -0.6}, "Sn 5s": {"electrons_per_atom": 1.5, "centre_eV": -7.84, "lower_mark_eV": -9.6, "upper_mark_eV": -3.4}, "Sn 5p": {"electrons_per_atom": 3.2, "centre_eV": -3.07, "lower_mark_eV": -5.6, "upper_mark_eV": -0.7}}, "states_at_the_fermi_level_per_eV_per_atom": 0.61, "mean_states_per_eV_per_atom_in_ranges_from_the_fermi_level": {"−1.5 to 0 eV": 1.58, "−0.3 to 0 eV": 0.76, "0 to 0.3 eV": 0.58, "0 to 1.5 eV": 0.47}, "shares_at_the_fermi_level_percent": {"Ni 3d": 56, "Sn 5p": 22, "Sr 4d": 11, "Sn 5s": 3, "the rest": 8}, "states_at_the_fermi_level_per_eV_per_atom_of_its_element": {"Sr 4d": 0.4, "Ni 3d": 0.67, "Sn 5s": 0.05, "Sn 5p": 0.41}}, "structure": {"cell": {"a": 16.281, "b": 4.323, "c": 7.566, "beta": 116.55}, "sites": [["Sr", "4i", 0.1535, 0, 0.0937], ["Ni", "4i", 0.0076, 0, 0.6594], ["Ni", "4i", 0.3011, 0, 0.5395], ["Ni", "4i", 0.4146, 0, 0.3811], ["Sn", "4i", 0.1649, 0, 0.615], ["Sn", "4i", 0.474, 0, 0.7784]], "relaxed_in": "r²SCAN", "starting_structure": "a calculated one from the Alexandria database"}, "ground_state": {"method": "r²SCAN", "program": "our DFT code", "energy_above_hull_meV_per_atom": 71, "magnetic_order": "none"}, "notes_on_the_results": {"notes": ["Within 1.5 eV of the Fermi level the density of states, per eV and atom and averaged over about 0.1 eV, is highest (2.77) at −1.00 eV. It stays above half of that from −1.43 to −0.58 eV. Within 1.5 eV of the Fermi level it is lowest (0.31) at the upper end of that range.", "The remaining notes are on the crystal's structure and ground state.", "Another structure of this formula, one built by analogy with a form of SrNi₃Ge₂, in space group P6_3/mmc, lies 24 meV per atom below the crystal."]}, "run_times": {"this_property": ["Our DFT code, r²SCAN single point with density of states, 2 runs (12 atoms, 486 k-points, 2,560-point k-mesh for the density of states): 63 s to 3.1 min each on 16 vCPUs.", "Of these, the runs added for the analysis of the shells (methods run: r²SCAN) used 50 vCPU-minutes.", "Of these, the runs added for the analysis of the Fermi level (methods run: r²SCAN) used 17 vCPU-minutes.", "A calculation may also rest on runs that weren't added for it."]}}